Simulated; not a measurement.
{"formula": "Sr5(BO3)3F", "space_group": "Pnma", "property": "large polarons", "method": {"name": "r²SCAN, by Fröhlich's model and Feynman's solution of it, from the band masses, the Born charges and the vibrations at Γ", "program": "dft", "known_error": "In our tests on six simple semiconductors and halides, the electrons' coupling lay within 20% of the value that follows from measurements in five (listed by Devreese, arXiv:cond-mat/0004497) and was half of it in CuCl (whose measured phonon we took from memory), and holes, edges of d or f bands and compounds of Pb, Bi or Po weren't tested."}, "notes": ["Masses are in electron masses, at the polar phonons' energy from each band edge, and α is the Fröhlich coupling. The model leaves out short-range forces, which can trap a carrier whatever its α.", "Here k is in the reciprocal vectors of the cell that is given.", "The remaining notes are on the crystal's structure and ground state.", "The gap in r²SCAN is typically 20 to 30% too narrow, by our tests."], "values": {"electron_frohlich_coupling": 3.22, "electron_polaron_binding_meV": 164, "electron_polaron_mass_m_e": 1.1, "hole_frohlich_coupling": 17.7, "hole_polaron_binding_meV": null, "hole_polaron_mass_m_e": null, "mean_longitudinal_polar_phonon_meV": 49}, "structure": {"cell": {"a": 7.23, "b": 14.07, "c": 9.818}, "sites": [["Sr", "4c", 0.2111, 0.25, 0.0195], ["Sr", "8d", 0.0288, 0.6126, 0.2532], ["Sr", "8d", 0.2483, 0.6199, 0.8741], ["B", "4c", 0.2179, 0.25, 0.6107], ["B", "8d", 0.1994, 0.0387, 0.0615], ["O", "4c", 0.0563, 0.25, 0.5373], ["O", "4c", 0.2153, 0.25, 0.7518], ["O", "4c", 0.3853, 0.25, 0.5447], ["O", "8d", 0.092, 0.0899, 0.1518], ["O", "8d", 0.219, 0.0449, 0.6041], ["O", "8d", 0.2231, 0.0694, 0.9286], ["F", "4c", 0.3656, 0.25, 0.2358]], "relaxed_in": "r²SCAN", "starting_structure": "a measured one from the Crystallography Open Database"}, "ground_state": {"method": "r²SCAN", "program": "dft", "energy_above_hull_meV_per_atom": 3, "magnetic_order": "none"}, "notes_on_the_results": {"notes": ["ε∞ is 2.84 and ε₀ is 9.93, and 1/ε∞ − 1/ε₀, as a mean over directions, is 0.250. The longitudinal polar modes that screen most lie between 28 and 164 meV. One mean stands for them only roughly.", "Electrons, at Γ: the conductivity mass is 0.54, and α uses ⟨√m⟩² = 0.54. Summed over the polar modes, α is 3.22, and with a mean phonon of 49 meV the length √(ħ/2mω) is 12.1 Å. The polaron is bound by 164 meV, and its mass is 1.1.", "Holes, at the zone-boundary point k = (0, 0.5, 0): the conductivity mass is 13, and α uses ⟨√m⟩² = 16, over 2 bands. Summed over the polar modes, α is 17.66, and with a mean phonon of 48 meV the length √(ħ/2mω) is 2.2 Å. The polaron is bound by 1740 meV, and its mass is 37000. With the band's anisotropy, the coupling adds to the polaron's mass, to first order, as α = 25.94 would in a round band. The bands' mixing, which is left out, would make the polaron heavier. By direction and band, the masses run from about 3.9 to 71 or more, so one mass stands for them only roughly. The polaron's binding and mass count as no value, since so strongly coupled a carrier may well trap itself and hop, which a large polaron's model doesn't describe.", "Each band within 0.12 eV of an edge is calculated out to 0.4 Å⁻¹ from it, and interpolated smoothly between the calculated directions. The conductivity mass is from the carriers' mean squared speed in those bands, by Boltzmann's weights. Their kT is set to two fifths of the phonons' energy, so that a parabolic band's current would be carried at that energy.", "For the coupling and the range of masses, a band is taken as a parabola in each direction, which understates α and the polaron's mass where it flattens further out. Where it doesn't reach the phonons' energy, the parabola is fitted where it comes nearest to that, and is rough. In the coupling, a split-off band counts by its Boltzmann factor at 300 K, or is left out if it's over 0.04 eV away and flat in some direction. A polaron's mass is the conductivity mass times the factor that Feynman's whole solution gives for the ellipsoid that best fits its band."]}, "run_times": {"this_property": ["r²SCAN DFPT Γ-point phonons, permittivity and Born charges with their ground state (72 atoms, 12 k-points, further k-points of its own for the field's response): 5.1 min on 16 vCPUs (AMD EPYC).", "r²SCAN single point with band energies, 2 runs (72 atoms, 12 k-points, bands at 56 k-points): 53 to 54 s each on 16 vCPUs.", "Together these used 1.8 vCPU-hours."]}}